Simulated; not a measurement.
{"formula": "Sc8PtAu2", "space_group": "C2/m", "property": "vacancy", "of": {"defect": "Au vacancy", "charge": 0}, "method": {"name": "r²SCAN supercell, relaxed in a fixed cell", "program": "dft", "known_error": "In 25 pure metals the vacancy's energy was 0.3 eV from the measured one on average and up to 1.1 eV off; no alloy or metallic compound was checked, and of magnetic compounds only two oxides, whose O vacancies were 0.3 and 0.9 eV too high."}, "notes": ["It is in an antiferromagnetic supercell of 88 atoms that repeats every 11.5 Å.", "In the compound the chemical potential of Au is at most its element's, and wherever it is lower, the vacancy costs less by as much.", "The values leave out spin–orbit coupling.", "The remaining notes are on the crystal's structure and ground state.", "r²SCAN can give a metal moments that are too large, or that the real one lacks, and can choose the wrong order."], "caution": "The crystal's structure or ground state is in some doubt; see the notes after the results.", "values": {"formation_energy_with_its_atom_put_in_its_element_eV": 3.09, "the_same_with_no_atom_moved_eV": 3.9, "element_as": "fcc Au (space group Fm-3m)", "change_of_net_moment_muB": 0.4}, "structure": {"cell": {"a": 16.156, "b": 4.784, "c": 6.425, "beta": 108.48}, "sites": [["Sc", "4i", 0.0924, 0, 0.4452], ["Sc", "4i", 0.1639, 0, 0.962], ["Sc", "4i", 0.302, 0, 0.6991], ["Sc", "4i", 0.4746, 0, 0.2211], ["Pt", "2a", 0, 0, 0], ["Au", "4i", 0.3172, 0, 0.2932]], "relaxed_in": "r²SCAN", "starting_structure": "a guess, made by putting other elements into a known structure and scaling its cell"}, "ground_state": {"method": "r²SCAN", "program": "dft", "energy_above_hull_meV_per_atom": 26, "magnetic_order": "antiferromagnetic", "kind_of_order_is_decided_in_this_method": false}, "notes_on_the_results": {"notes": ["Relaxing moves the nearest atoms: 9 Sc by between 0.85 Å inwards and 0.13 Å outwards. The distances that shorten by 0.4 Å or more, to under 3.6 Å, are 1 Sc–Sc from 4.55 to 3.37 Å and 1 Sc–Sc from 4.76 to 3.45 Å.", "A learned potential (PET-OMat) gave DFT its first guess, and found no other low minimum by pushing the atoms around this vacancy. From the undistorted crystal, DFT reached the same energy.", "The remaining notes are on the crystal's structure and ground state.", "The magnetic order is undecided, since the lowest states are too close to rank with confidence."]}, "run_times": {"this_property": ["The learned potential PET-OMat, relaxations of a supercell with a vacancy (87 atoms, 1 defect position): 35 s on 16 vCPUs (Intel Xeon).", "r²SCAN relaxation in a fixed cell, 3 runs (12 k-points, spin-polarised): from 4.6 min (88 atoms, 5 steps) to 9.0 min (87 atoms, 5 steps) on 16 vCPUs, summing to 18 min.", "r²SCAN single point, 4 runs (spin-polarised): from 15 s (22 atoms, 48 k-points) to 9.1 min (87 atoms, 81 k-points) on 16 vCPUs (AMD EPYC), summing to 12 min.", "Together these used 8.4 vCPU-hours.", "Its runs, timed or not, include those on the perfect crystal, but not any shared ones behind its element's energy."]}}